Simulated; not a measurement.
{"formula": "NiTa2O6", "space_group": "P4_2/mnm", "property": "the electronic and static permittivities, Born charges and optical vibrations at Γ", "method": {"name": "the dielectric response, starting from the crystal as relaxed in revPBE", "program": "our DFT code", "run_in": "revPBE", "as_run": ["Our DFT code calculated the response to a field and the vibrations at Γ by perturbation theory in revPBE, for the relaxed crystal, in its magnetic order and averaged over that order's domains."], "by_quantity": ["birefringence: revPBE, of the electrons alone, at long wavelengths; in size", "refractive index: revPBE, of the electrons alone, at long wavelengths"], "in_general": "Perturbation theory gives the electronic permittivity and, except in most magnets, the Born charges. Where it can't take the ground state's functional, another stands in. Harmonic vibrations give the ions' part. Against measurements, r²SCAN's electronic permittivity was typically 5% off (HSE06's 2%), at worst 31% high or 66% low, and the top frequency 3%. Across 120 crystals, r²SCAN's static permittivity was typically 4% off below 20, and 21% above. Our DFT code gives the electrons' response and force constants. A repeat uses VASP. Our own scripts take slopes where runs give only forces or Berry phases, impose symmetry and sum rules, find the modes, and apply Gonze and Lee's formulas."}, "notes": ["Our DFT code calculated the response to a field and the vibrations at Γ by perturbation theory in revPBE, for the relaxed crystal, in its magnetic order and averaged over that order's domains."], "caution": "Some of these results are doubtful; see the notes after them.", "values": {"electronic_permittivity": 6.43, "static_permittivity": 36.6, "refractive_index": 2.537, "birefringence": 0.079, "lowest_optical_vibration_at_Γ_in_cm⁻¹": 17, "highest_vibration_at_Γ_without_the_longitudinal_shift_in_cm⁻¹": 828, "highest_vibration_at_Γ_with_the_longitudinal_shift_in_cm⁻¹": 828}, "structure": {"cell": {"a": 4.816, "c": 9.15}, "sites": [["Ni", "2a", 0, 0, 0], ["Ta", "4e", 0, 0, 0.3304], ["O", "4f", 0.3114, 0.3114, 0], ["O", "8j", 0.2963, 0.2963, 0.325]], "relaxed_in": "revPBE", "starting_structure": "a measured one from the Crystallography Open Database"}, "notes_on_the_results": {"notes": ["Electronic permittivity ε∞, with the ions held: 6.30 in the plane of a and b and 6.70 along c, with a mean of 6.43. Well below the gap and above the vibrations, the mean gives a refractive index of 2.537, and the birefringence is 0.079, with the higher index for a field along c.", "Born charges in e, as means over directions: Ni +2.17 (principal values +1.71, +2.24 and +2.55), Ta +7.51 (principal values +6.12, +8.13 and +8.27), O1 −2.74 (principal values −4.08, −2.98 and −1.17), O2 −2.92 (principal values −5.28, −2.28 and −1.21).", "Static permittivity, with the ions free and the cell held: 33.8 in the plane of a and b and 42.2 along c, with a mean of 36.6. Of the 30.2 that the ions add to the mean, 11.1 comes from the vibration at 246 cm⁻¹ (kinetic energy 79% O, 11% Ta and 10% Ni), 8.84 from that at 203 cm⁻¹ (45% Ta, 28% O and 27% Ni) and 5.59 from that at 234 cm⁻¹ (63% O, 21% Ni and 16% Ta). The lowest vibration that adds 0.1 or more is at 169 cm⁻¹ (76% Ni and 19% Ta), and adds 0.79. The polar vibrations' mean frequency, weighted by what each adds and taken over inverse squares, is 233 cm⁻¹.", "Optical vibrations at Γ, without the longitudinal shift, run from 17 to 828 cm⁻¹, and number 51. The lowest one's kinetic energy is 100% Ta, and the highest one's 98% O. With the field that a long polar wave brings, the polar vibrations reach 815 cm⁻¹ at most, so the highest frequency is still the 828 of one that isn't polar.", "The lowest frequency is too near zero to tell whether the crystal would distort, since for such a vibration a real one under 20 cm⁻¹ can't be told from an imaginary one."], "on_the_method": {"caveats": ["The lowest frequency is too near zero to tell whether the crystal would distort, since for such a vibration a real one under 20 cm⁻¹ can't be told from an imaginary one."]}}, "run_times": {"this_calculation": ["Our DFT code, revPBE DFPT Γ-point phonons, permittivity and Born charges with their ground state (36 atoms, 32 k-points, 160-point k-mesh for the field's response in a reduced basis, spin-polarised): 66 min on 16 vCPUs (AMD EPYC)."]}}